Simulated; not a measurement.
{"formula": "VRuAs", "space_group": "F-43m", "property": "dielectric response", "method": {"name": "r²SCAN perturbation theory, at 0 K", "program": "dft", "known_error": "In our tests against measurements, in r²SCAN, electronic permittivities over 5, in transition metals' compounds, were typically 16% too high (12 crystals), and static ones over 40 were from 6 to 130% too high, the largest worst (8, mostly measured at room temperature)."}, "notes": ["In our tests on crystals that have gaps under 1.5 eV and no Pb or Bi, the electronic permittivity was up to 40% off.", "The indices and the reflectance, at normal incidence, hold well below the gap and above the vibrations, and the polarisability is by Clausius and Mossotti's relation.", "The listed frequencies are harmonic, at Γ and transverse, with each degenerate set given once. Stability away from Γ wasn't calculated.", "The static permittivity is for a cell that keeps its shape, so it leaves out any part from a piezoelectric strain."], "caution": "Some of these results are doubtful; see the notes after them.", "structure": {"cell": {"a": 5.75}, "sites": [["V", "4a", 0, 0, 0], ["Ru", "4c", 0.25, 0.25, 0.25], ["As", "4b", 0.5, 0.5, 0.5]], "relaxed_in": "r²SCAN", "starting_structure": "a calculated one from the Open Quantum Materials Database"}, "values": {"static_permittivity": 45.0, "electronic_permittivity": 25.4, "ionic_permittivity": 19.5, "refractive_index": 5.04, "principal_refractive_indices": [5.044, 5.044, 5.044], "birefringence": 0.0, "reflectance_below_the_gap": 0.448, "electronic_polarisability_Å3_per_formula_unit": 10.1, "static_permittivity_tensor": [[45.0, 0, 0], [0, 45.0, 0], [0, 0, 45.0]], "electronic_permittivity_tensor": [[25.4, 0, 0], [0, 25.4, 0], [0, 0, 25.4]], "born_charges_e": [{"site": "V", "mean": 5.29}, {"site": "Ru", "mean": -7.61}, {"site": "As", "mean": 2.32}], "infrared_active_frequencies_cm-1": [217, 259], "permittivity_that_each_adds": [3.85, 15.7], "other_optical_frequencies_cm-1": [], "highest_polar_longitudinal_frequency_cm-1": 337}, "ground_state": {"method": "r²SCAN", "program": "dft", "energy_above_hull_meV_per_atom": 0, "magnetic_order": "none"}, "notes_on_the_results": {"notes": ["The k-mesh may be coarse for the vibrations. It wasn't refined further, since a small error in their forces would change the static permittivity by under 4%.", "The least direct gap is only 1.36 eV in r²SCAN, whose gaps are usually too narrow, so the electronic permittivity and the figures that grow with it may be too large. In our tests r²SCAN's ε∞ was 7% above measurement in GaAs, but 29% in Cu₂O, whose band edge has d states.", "Of the 19.5 that the ions add to the mean permittivity, 15.7 comes from the vibration at 259 cm⁻¹ (kinetic energy 55% Ru, 28% As and 17% V) and 3.85 from that at 217 cm⁻¹ (61% V and 39% As). The polar vibrations' mean frequency, weighted by what each adds and taken over inverse squares, is 249 cm⁻¹.", "The lowest optical vibration's kinetic energy is 61% V and 39% As, and the highest one's 55% Ru, 28% As and 17% V.", "The remaining notes are on the crystal's structure and ground state.", "Learned potentials relaxed some other structures of this formula and put them higher, and DFT didn't calculate them, so one may still be lower.", "In r²SCAN, a gap as narrow as this crystal's is often half the real one, or less."]}, "run_times": {"this_property": ["r²SCAN DFPT Γ-point phonons, permittivity and Born charges with their ground state (3 atoms, 8×8×8 k-mesh, further k-points of its own for the field's response): 19 s on 4 vCPUs (AMD EPYC)."]}}